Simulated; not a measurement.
{"formula": "SrYPt2As2", "space_group": "P6_3/mmc", "property": "electron–phonon coupling and superconductivity", "method": {"name": "Harmonic phonons and their coupling to the electrons by linear response in PBEsol, with spin–orbit coupling, and then the isotropic Eliashberg equations, with an assumed μ* of 0.13, the conventional value (arXiv:cond-mat/9604124), which we take at the phonons' root mean square energy", "program": "dft", "known_error": "In our tests on 11 heavy superconductors it gave 0.4 to 3.4 times the measured transition temperatures, and typically 0.8 times."}, "notes": ["The mesh of phonons stands for a supercell 13 Å wide. The electrons' smearing of 0.4 eV, with which the phonons were calculated, can hide a weak charge-density wave. For the sums over the Fermi surface, the phonons and their coupling were interpolated onto a much denser mesh.", "Our own script gets the gap at 0 K, which is Δ and not 2Δ, from the isotropic transition by Mitrović's fit, the coherence length from that gap, and the penetration depth from λ and the plasma energy, as means over directions for a crystal without defects.", "It's in PBEsol since we don't run r²SCAN's linear response with spin–orbit coupling."], "caution": "Some of these results are doubtful; see the notes after them.", "structure": {"cell": {"a": 4.267, "c": 16.742}, "sites": [["Sr", "2b", 0, 0, 0.25], ["Y", "2a", 0, 0, 0], ["Pt", "4f", "1/3", "2/3", 0.1111], ["As", "4f", "1/3", "2/3", 0.6194]], "relaxed_in": "r²SCAN", "starting_structure": "a calculated one, made by putting other elements into a structure from the Materials Project or the Crystallography Open Database and relaxing it with the learned potential PET-OMat"}, "values": {"electron_phonon_coupling_lambda": 0.47, "lambda_by_the_element_that_moves": {"Sr": 0.06, "Y": 0.07, "Pt": 0.2, "As": 0.15}, "three_lowest_branches_share_of_lambda_percent": 13, "most_strongly_coupled_share_of_the_zone_that_gives_half_of_lambda_percent": 44, "superconducting_temperature_K": 0.56, "superconducting_temperature_at_other_mu_star_K": {"0.10": 1.0, "0.16": 0.27}, "superconducting_temperature_anisotropic_K": 0.61, "superconducting_temperature_by_mcmillans_formula_K": 0.64, "superconducting_temperature_by_allen_and_dynes_formula_K": 0.65, "superconducting_gap_meV": 0.086, "london_penetration_depth_nm": 65, "coherence_length_nm": 940, "sommerfeld_coefficient_with_phonon_enhancement_mJ_per_K2_per_mol_of_formula_units": 7.2, "states_of_both_spins_at_fermi_level_per_eV_per_atom": 0.35, "plasma_energy_eV": 3.7, "root_mean_square_fermi_speed_1e6_m_per_s": 0.57, "coupling_weighted_logarithmic_mean_phonon_energy_meV": 10, "coupling_weighted_root_mean_square_phonon_energy_meV": 13, "lambda_times_mean_square_phonon_energy_meV2": 76, "phonon_energy_below_which_half_of_lambda_lies_meV": 9.2, "highest_phonon_energy_meV": 30}, "ground_state": {"method": "r²SCAN", "program": "dft", "energy_above_hull_meV_per_atom": 0, "magnetic_order": "none"}, "notes_on_the_results": {"notes": ["The values aren't for the structure given, but for the one to which it relaxes again in PBEsol without spin–orbit coupling, where its volume is 2.6% smaller.", "The anisotropic transition temperature is from equations that let the gap vary over the Fermi surface, and follow the density of states away from the Fermi level. At a quarter of that temperature, the middle 90% of the states at the Fermi level have gaps of 0.064 to 0.109 meV, a spread of 51% of their mean. With a transition under 1 K, that spread is unsure, and isn't among the values.", "With an eighth of the points on the mesh for the Fermi surface, λ comes out 2% higher, and the transition within 0.1 K. The full mesh's density of states is within 3% of the converged one. The phonons' own mesh wasn't refined. The phonons were calculated directly at none of the wavevectors that would double the primitive cell, so an instability there could be missed."]}, "run_times": {"this_property": ["PBEsol single point, 2 runs (12 atoms): 14 s (54 k-points) and 17 s (432 k-points) on 4 vCPUs (Intel Xeon).", "PBEsol relaxation (12 atoms, 243 k-points, 5 steps): 39 s on 4 vCPUs (Intel Xeon).", "PBEsol+SOC DFPT electron–phonon coupling with its ground state, Boltzmann resistivity and Eliashberg equations (12 atoms, 243 k-points, 9-point q-mesh, 4,608-point fine k- and q-mesh): 2.7 h on 60 vCPUs (Intel Xeon).", "Together these used 162 vCPU-hours."]}}